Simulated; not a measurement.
{"material": "amorphous SiO₂/largely crystalline HfO₂ with an oxide layer of 75% Ti and 25% Ta", "family": "dipole layers between amorphous silica and largely crystalline hafnia", "design": {"dopant": "Ti", "codopant": "Ta", "share": 25}, "added_cations_1e14_per_cm2": {"Ta": 1.81, "Ti": 5.44}, "method": "Learned potentials made this structure. NEP89 quenched the two films, and PET-MAD relaxed them, and then, with every mass set to 25 u, melted the middle of the stack at 5000 K, held it at 3200 K for 4.5 ps, cooled it to 1400 K in 9 ps and then to 100 K, and relaxed it. r²SCAN at 500 eV (PAW, Γ point, dipole correction) then relaxed it for up to 12 steps, towards 0.12 eV/Å. Atoms tagged 0 stayed where the potentials put them, and those tagged 2 moved as one body. The undoped stacks' and crystalline oxides' values were calculated beforehand in the DFT code, with the same PAW files. A threshold shift is the vacuum step of a blank, which is the same stack with a layer of HfO₂, less this stack's.", "check_against_measurements": "This method missed its check: for six elements, differences between mean shifts were 0.32 V off, where 0.25 was allowed and predicting no change gives 0.44. That supports a large change's direction, and not its size. The other quantities are unchecked. Measured with Ti alone, in other stacks: about +0.25 V for 1 nm of its oxide (Maeng et al., Applied Physics Letters 96, 082905, 2010).", "limits": "There is no silicon channel, gate metal or fixed charge, and the layer was put at the interface by hand. The potentials have no explicit long-range electrostatics. PET-MAD's energies favour large dipoles more than r²SCAN's do, so it probably exaggerates differences between layers. The slab's free faces can set its gap. The melt's height is fixed by an assumed volume for each oxide, which the added thickness mostly repeats.", "note": "This is one small glass. Its step scatters from glass to glass by 0.6 to 1.2 V, depending on the layer, so only the mean of many is a prediction. A state's shares are as the DFT code divides it among the atoms, and another division would give other shares.", "zero_of_the_shifts": "The blank only adds HfO₂ to HfO₂, which should shift nothing, yet its vacuum step lies 0.26 ± 0.05 V from that of the stack with no layer, for an unknown cause. So the zero of these shifts is unsure by about that much, and those from the blank were mostly more negative than the measured ones.", "threshold_shift_of_all_cells_V": {"mean": -0.002, "standard_error": 0.066, "cells": 128, "mean_from_the_stack_with_no_layer": 0.263}, "r2SCAN": {"vacuum_step_hafnia_less_silica_eV": -1.313, "slab_gap_eV": 3.127, "highest_filled_state_shares": {"O": 0.96, "Si": 0.0, "Hf": 0.04, "Ti": 0.0, "Ta": 0.0}, "lowest_empty_state_shares": {"O": 0.2, "Si": 0.0, "Hf": 0.03, "Ti": 0.76, "Ta": 0.0}, "threshold_shift_V": 0.258, "largest_force_left_eV_per_angstrom": 0.079, "dopants": {"Ta": {"effective_coordination_number": 4.52, "oxygen_bond_angstrom": 1.905, "share_of_its_oxygens_on_Si": 0.2, "share_of_its_oxygens_on_Hf": 0.7}, "Ti": {"effective_coordination_number": 4.41, "oxygen_bond_angstrom": 1.872, "share_of_its_oxygens_on_Si": 0.17, "share_of_its_oxygens_on_Hf": 0.71}}, "Si_O_Si_bridges": 45, "oxygens_on_one_Si": 6, "O_O_bonds": 0}, "structure_from_the_learned_potentials": {"cell_angstrom": [10.5, 10.5, 29.0], "elements": "O Si O O O Si Si Si Si O O Si O O Si O O Si O O O Si O O O O O Si Si Si O O O O O Si O Si O Si O O O Si Si O O O Si Si O O Si O Si O O O O O O Si O O Si O O O O O O Si Hf O O Hf O Hf O Hf O O Hf O Hf O O O O O Hf Hf Hf O O Hf O O O Hf O Hf O Hf O O O O Hf Hf Hf Hf O Hf O O O Hf O O O O O Hf O Hf O O O O Hf O O O O Hf O O O O O Hf O O Ti O Ta Ti O O O Ti O O O Ta O O O Ti O Ti O O O O O Ti O", "tags": "0001011010000111101011011110001101000101110000011001111010000110010101112222112111222211111122212211222211112211122221122121221111122111212222111111111111111111111111111", "positions_angstrom": [[9.705, 2.914, 5.203], [5.353, 4.503, 6.614], [2.316, 9.972, 5.728], [6.097, 3.623, 10.532], [0.91, 6.389, 7.543], [8.732, 5.869, 12.044], [4.807, 8.679, 12.724], [0.956, 6.766, 5.944], [1.056, 6.929, 12.85], [6.154, 0.969, 7.809], [7.594, 1.298, 5.641], [10.492, 2.656, 8.353], [0.578, 3.699, 7.258], [7.605, 8.679, 9.861], [4.765, 2.753, 10.966], [1.789, 7.462, 9.842], [2.047, 10.038, 10.18], [9.18, 1.547, 5.979], [5.367, 9.948, 9.832], [6.654, 5.392, 6.234], [1.032, 3.621, 11.658], [2.241, 8.596, 10.901], [1.204, 1.643, 8.731], [9.218, 9.973, 12.512], [3.731, 8.527, 11.522], [6.733, 4.26, 15.026], [9.692, 1.834, 11.807], [7.882, 5.614, 7.24], [3.874, 9.891, 6.264], [2.011, 6.292, 8.729], [8.928, 4.269, 11.934], [6.297, 6.247, 9.837], [5.508, 2.968, 6.097], [2.106, 5.897, 12.13], [10.183, 0.298, 5.63], [0.75, 9.684, 6.193], [4.953, 0.424, 5.561], [7.648, 7.132, 9.523], [9.308, 1.839, 7.578], [2.214, 4.597, 11.172], [10.0, 10.491, 9.949], [3.634, 3.871, 11.294], [0.666, 5.363, 5.121], [6.073, 1.426, 6.243], [3.725, 6.947, 6.426], [9.153, 5.271, 6.395], [5.13, 4.514, 8.235], [2.023, 4.928, 9.576], [10.008, 3.296, 11.258], [10.303, 4.247, 5.936], [4.221, 5.457, 5.969], [9.881, 3.355, 9.653], [0.914, 0.086, 9.161], [7.566, 0.551, 10.822], [6.295, 4.687, 9.341], [3.804, 10.355, 7.828], [0.323, 9.593, 14.94], [2.442, 7.147, 5.49], [4.506, 8.368, 6.189], [0.769, 9.697, 7.826], [0.193, 8.203, 5.727], [6.689, 9.698, 10.689], [6.257, 9.025, 12.082], [7.91, 7.113, 7.89], [4.909, 0.551, 8.778], [1.249, 8.388, 12.169], [7.689, 4.542, 8.461], [4.39, 1.816, 9.68], [3.37, 6.848, 8.023], [4.509, 9.891, 13.77], [7.406, 6.095, 12.962], [9.14, 0.436, 11.23], [0.974, 6.535, 23.441], [0.966, 2.533, 21.872], [0.974, 5.058, 22.057], [4.472, 1.281, 23.453], [3.429, 6.212, 19.027], [5.601, 1.157, 17.538], [2.724, 5.385, 23.873], [2.747, 9.662, 17.897], [0.927, 3.981, 18.161], [8.328, 4.89, 18.455], [6.221, 3.944, 22.347], [6.224, 0.133, 23.879], [0.97, 1.278, 23.452], [7.97, 10.312, 22.058], [9.647, 9.075, 20.251], [2.791, 3.812, 20.228], [0.893, 8.838, 18.006], [9.146, 1.049, 19.606], [3.558, 6.618, 16.961], [7.793, 9.973, 19.326], [7.972, 6.534, 23.443], [4.469, 7.782, 21.865], [0.972, 10.313, 22.051], [7.932, 8.442, 16.639], [2.721, 2.575, 23.827], [7.967, 2.535, 21.867], [5.301, 5.384, 17.592], [8.401, 2.925, 15.667], [6.224, 7.824, 23.82], [7.971, 1.283, 23.451], [4.473, 10.309, 22.064], [2.722, 3.943, 22.351], [4.984, 1.906, 15.589], [9.323, 2.304, 17.48], [1.199, 1.311, 19.251], [1.561, 6.318, 16.953], [6.222, 9.196, 22.348], [9.721, 9.199, 22.337], [7.958, 6.297, 19.812], [4.654, 7.828, 19.782], [2.717, 8.824, 19.988], [4.473, 6.529, 23.448], [2.716, 7.827, 23.818], [9.714, 2.579, 23.829], [7.968, 7.784, 21.858], [10.184, 5.407, 17.396], [4.95, 1.934, 12.354], [9.723, 5.39, 23.871], [4.471, 5.058, 22.058], [4.378, 8.286, 17.848], [9.722, 7.83, 23.808], [0.682, 7.978, 19.756], [4.469, 2.531, 21.868], [2.721, 9.195, 22.343], [7.793, 7.844, 18.656], [10.143, 1.63, 14.983], [4.423, 5.36, 15.35], [6.409, 3.825, 20.166], [4.647, 4.539, 19.396], [9.723, 0.135, 23.869], [6.222, 5.383, 23.871], [4.518, 3.109, 17.937], [9.778, 3.612, 20.257], [8.021, 2.832, 19.269], [2.717, 0.133, 23.872], [6.708, 1.253, 19.25], [7.972, 5.062, 22.055], [0.974, 7.784, 21.854], [6.219, 2.576, 23.822], [9.72, 3.946, 22.352], [10.119, 6.381, 19.418], [6.133, 9.156, 20.254], [0.899, 7.956, 15.886], [8.739, 6.476, 10.532], [1.09, 3.07, 19.751], [1.177, 0.72, 15.132], [6.93, 2.888, 17.17], [2.611, 1.338, 14.14], [6.64, 9.922, 17.434], [5.357, 3.939, 16.444], [1.493, 0.636, 16.892], [7.766, 1.482, 14.389], [4.928, 7.261, 13.5], [6.111, 6.039, 14.387], [2.701, 8.492, 16.165], [5.925, 6.287, 20.013], [1.352, 7.014, 14.421], [8.958, 0.122, 14.203], [8.025, 9.321, 14.91], [4.392, 1.201, 13.962], [10.026, 6.468, 12.759], [6.697, 7.064, 15.746], [9.562, 4.498, 15.781], [4.0, 0.536, 18.365], [9.672, 7.298, 16.508], [10.213, 0.822, 18.054], [9.109, 9.975, 17.581]]}, "structure_after_r2SCAN": {"cell_angstrom": [10.5, 10.5, 29.0], "elements": "O Si O O O Si Si Si Si O O Si O O Si O O Si O O O Si O O O O O Si Si Si O O O O O Si O Si O Si O O O Si Si O O O Si Si O O Si O Si O O O O O O Si O O Si O O O O O O Si Hf O O Hf O Hf O Hf O O Hf O Hf O O O O O Hf Hf Hf O O Hf O O O Hf O Hf O Hf O O O O Hf Hf Hf Hf O Hf O O O Hf O O O O O Hf O Hf O O O O Hf O O O O Hf O O O O O Hf O O Ti O Ta Ti O O O Ti O O O Ta O O O Ti O Ti O O O O O Ti O", "tags": "0001011010000111101011011110001101000101110000011001111010000110010101112222112111222211111122212211222211112211122221122121221111122111212222111111111111111111111111111", "positions_angstrom": [[9.705, 2.914, 5.203], [5.353, 4.503, 6.614], [2.316, 9.972, 5.728], [6.114, 3.618, 10.524], [0.91, 6.389, 7.543], [8.79, 5.88, 12.026], [4.853, 8.583, 12.722], [0.956, 6.766, 5.944], [1.1, 6.884, 12.848], [6.154, 0.969, 7.809], [7.594, 1.298, 5.641], [10.492, 2.656, 8.353], [0.578, 3.699, 7.258], [7.62, 8.682, 9.831], [4.799, 2.732, 10.956], [1.79, 7.456, 9.843], [2.042, 10.024, 10.193], [9.18, 1.547, 5.979], [5.368, 9.947, 9.833], [6.654, 5.392, 6.234], [1.075, 3.533, 11.606], [2.259, 8.576, 10.908], [1.204, 1.643, 8.731], [9.322, 9.917, 12.46], [3.752, 8.477, 11.533], [6.929, 4.163, 14.984], [9.66, 1.828, 11.807], [7.882, 5.614, 7.24], [3.874, 9.891, 6.264], [2.011, 6.292, 8.729], [9.006, 4.285, 11.935], [6.322, 6.242, 9.85], [5.508, 2.968, 6.097], [2.095, 5.843, 12.081], [10.183, 0.298, 5.63], [0.75, 9.684, 6.193], [4.953, 0.424, 5.561], [7.671, 7.13, 9.521], [9.308, 1.839, 7.578], [2.235, 4.544, 11.137], [9.991, 10.519, 9.922], [3.658, 3.831, 11.298], [0.666, 5.363, 5.121], [6.073, 1.426, 6.243], [3.725, 6.947, 6.426], [9.153, 5.271, 6.395], [5.13, 4.514, 8.235], [2.049, 4.91, 9.551], [10.03, 3.272, 11.244], [10.303, 4.247, 5.936], [4.221, 5.457, 5.969], [9.874, 3.358, 9.644], [0.918, 0.084, 9.162], [7.56, 0.518, 10.868], [6.301, 4.688, 9.337], [3.804, 10.355, 7.828], [0.552, 9.433, 14.886], [2.442, 7.147, 5.49], [4.506, 8.368, 6.189], [0.769, 9.697, 7.826], [0.193, 8.203, 5.727], [6.691, 9.668, 10.678], [6.282, 8.935, 12.044], [7.91, 7.113, 7.89], [4.909, 0.551, 8.778], [1.293, 8.352, 12.189], [7.689, 4.542, 8.461], [4.391, 1.812, 9.672], [3.37, 6.848, 8.023], [4.596, 9.809, 13.767], [7.441, 6.076, 12.901], [9.144, 0.421, 11.223], [1.292, 6.319, 23.366], [1.284, 2.317, 21.798], [1.292, 4.842, 21.982], [4.79, 1.065, 23.378], [3.694, 6.046, 18.994], [5.911, 0.98, 17.454], [3.042, 5.168, 23.798], [3.011, 9.503, 17.855], [1.19, 3.764, 18.074], [8.61, 4.695, 18.414], [6.54, 3.728, 22.272], [6.542, -0.084, 23.804], [1.289, 1.062, 23.378], [8.288, 10.095, 21.984], [9.954, 8.86, 20.182], [3.092, 3.623, 20.151], [1.15, 8.682, 17.961], [9.462, 0.843, 19.553], [3.784, 6.453, 16.93], [8.092, 9.772, 19.261], [8.291, 6.318, 23.369], [4.787, 7.566, 21.79], [1.29, 10.097, 21.976], [8.145, 8.226, 16.583], [3.039, 2.358, 23.752], [8.286, 2.318, 21.792], [5.518, 5.207, 17.533], [8.615, 2.798, 15.617], [6.543, 7.608, 23.746], [8.29, 1.066, 23.376], [4.791, 10.093, 21.989], [3.04, 3.726, 22.276], [5.173, 1.782, 15.534], [9.526, 2.11, 17.425], [1.503, 1.113, 19.166], [1.795, 6.157, 16.939], [6.54, 8.98, 22.274], [10.039, 8.982, 22.262], [8.245, 6.108, 19.776], [4.949, 7.649, 19.708], [3.019, 8.66, 19.93], [4.791, 6.313, 23.373], [3.034, 7.611, 23.743], [10.033, 2.362, 23.754], [8.286, 7.568, 21.783], [10.451, 5.226, 17.353], [5.048, 1.892, 12.32], [10.041, 5.173, 23.796], [4.79, 4.842, 21.983], [4.637, 8.118, 17.793], [10.041, 7.613, 23.733], [0.988, 7.77, 19.687], [4.787, 2.314, 21.793], [3.039, 8.979, 22.268], [8.082, 7.648, 18.601], [10.329, 1.471, 14.934], [4.579, 5.182, 15.309], [6.712, 3.638, 20.101], [4.943, 4.364, 19.346], [10.042, -0.082, 23.794], [6.541, 5.166, 23.797], [4.819, 2.922, 17.915], [10.091, 3.407, 20.189], [8.321, 2.648, 19.227], [3.036, -0.084, 23.797], [7.022, 1.062, 19.153], [8.29, 4.845, 21.981], [1.293, 7.567, 21.78], [6.537, 2.359, 23.747], [10.038, 3.73, 22.277], [10.404, 6.188, 19.366], [6.439, 8.96, 20.184], [1.106, 7.83, 15.874], [8.783, 6.486, 10.516], [1.398, 2.865, 19.666], [1.375, 0.572, 15.062], [7.162, 2.745, 17.09], [2.752, 1.293, 14.064], [6.909, 9.724, 17.366], [5.565, 3.755, 16.382], [1.727, 0.461, 16.803], [7.913, 1.304, 14.424], [4.989, 7.176, 13.512], [6.2, 5.927, 14.353], [2.93, 8.317, 16.133], [6.215, 6.097, 19.936], [1.498, 6.879, 14.4], [9.126, -0.02, 14.184], [8.279, 9.107, 14.858], [4.523, 1.121, 13.921], [10.044, 6.501, 12.791], [6.819, 6.94, 15.71], [9.808, 4.335, 15.739], [4.281, 0.379, 18.224], [9.903, 7.12, 16.476], [10.461, 0.637, 17.985], [9.372, 9.781, 17.51]]}, "run_times": ["melt and quench of 2 cells with the learned potential PET-MAD, 64 runs (169 atoms): 2,321 to 8,262 s each on 4 vCPUs (AMD EPYC, Intel Xeon).", "r²SCAN relaxation, 128 runs (169 atoms): 108 to 1,834 s each on 16 vCPUs (AMD EPYC, Intel Xeon).", "HSE06 single point, 4 runs (169 atoms): 456 to 996 s each on 16 vCPUs (AMD EPYC, Intel Xeon)."]}